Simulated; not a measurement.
{"material": "Pt₃Zn on 4H-SiC(000-1)", "family": "contacts to silicon carbide", "design": {"semiconductor": "4H-SiC", "face": "(000-1)", "contact": "Pt3Zn"}, "name": "Pt₃Zn on 4H-SiC(000-1)", "semiconductor": "4H-SiC", "semiconductor_face": "(000-1)", "contact": "Pt3Zn", "contact_structure": "relaxed from COD 1522607", "contact_space_group": "Pm-3m", "spin": "none, so any magnetic order is left out", "terminating_element": null, "segregated_element": null, "method": "Periodic cells of alternating semiconductor and contact, each with two interfaces and its own orientation of the contact, which takes the strain. The learned potential PET-MAD chose each cell's endings and arrangement. Our DFT code then relaxed all but the semiconductor's middle in r²SCAN (PAW, 480 eV). A barrier joins r²SCAN's Fermi level to the bulk's HSE06 band edges through the electrostatic potential in that middle, with spin–orbit coupling in the valence edge. It is the named face's, and the interface energy is the mean of that face's and the opposite one's. The interface energy is against the bulk semiconductor and the strained contact, whose strain energy is the learned potential's, at the chemical potentials given, which are in the middle of any range that is left free, and against the pure element for any added atoms. That with no reservoir has each cell at the potentials that favour it least, of those that the two crystals allow. A relaxation has settled once its forces are under 0.12 eV/Å and the next step promises under 0.03 eV, or once they are under 0.35 eV/Å and two steps have gained under 0.03 eV.", "check_against_measurements": {"summary": "This method failed its comparison with measurements on such contacts. Against 8 published barriers of cleanly laid or reacted contacts on bare 6H-SiC, it was 0.39 eV off (root mean square), and 0.18 eV too high on average. Seven more, on oxygen-covered 3C-SiC, were 0.71 eV too low. Over all 15, the difference between two contacts was 0.51 eV off, which is worse than the 0.41 eV of predicting none, and had the right sign in only 12 of 23 pairs that differ by 0.2 eV or more. Most compounds, and interface energies, are unchecked. The calculated gaps are 0.11 to 0.14 eV under the measured ones in Hara's thesis (Kyoto University). So these values are this method's, and aren't known to be a real contact's.", "properties": {}}, "notes": ["on this polar face the barrier is rough, as the potential's slope in the semiconductor's middle is followed in a straight line to the face", "every interface is clean and at 0 K; the search lets the outer 3 to 4 Å of each crystal mix, which for a reactive metal can take up most or all of the contact, as that may be only 11 Å thick", "the search is short and can miss the lowest arrangement, and the barriers have no image lowering or band bending", "the k-mesh is shifted to leave out the zone's centre, so states at a band's very edge aren't sampled; a negative barrier means that the Fermi level lies in the band, and its size is rough", "VASP supplied the band edges' small steps from the k-mesh to the true extrema, and the spin–orbit shift", "the search could add or remove outer atoms, so the element that meets the contact needn't be the one that usually ends this face"], "caution": "Some of these results are doubtful; see the notes after them.", "electron_barrier_eV": 1.02, "hole_barrier_eV": 2.11, "hse06_band_gap_eV": 3.14, "interface_energy_J_per_m2": -0.65, "interface_energy_with_no_reservoir_J_per_m2": 0.33, "values_are": "means over the cells", "cells_without_a_result": 0, "barrier_standard_error_eV": 0.27, "barrier_standard_error_is": "from the 0.27 eV by which such a contact's cells usually scatter", "chemical_potentials_against_the_elements_eV": {"Si": -0.36, "C": -0.36, "Pt": -0.24, "Zn": -0.73}, "cells": [{"contact_face": "(111)", "contact_strains_percent": [-3.3, -3.3], "area_angstrom2": 24.6, "formula": "C27Pt17Si32Zn4", "electron_barrier_eV": 1.02, "hole_barrier_eV": 2.11, "interface_energy_J_per_m2": -0.65, "rough_electron_barrier_at_the_opposite_face_eV": 1.97, "k_mesh": [6, 6, 1], "largest_force_eV_per_angstrom": 0.104, "relaxation_settled": true, "thickest_mixed_layer_angstrom": 2.7, "contact_atoms": 21, "contact_atoms_over_3.6_angstrom_from_the_semiconductors": 5, "structure_from_the_learned_potential": {"lattice_angstrom": [[4.614, 2.664, 0.0], [-4.614, 2.664, 0.0], [0.672, -0.628, 38.287]], "species": ["Zn", "Pt", "Pt", "Pt", "Si", "Pt", "Pt", "Pt", "Si", "Si", "Si", "C", "C", "C", "Si", "Si", "Si", "C", "C", "C", "Si", "Si", "Si", "C", "C", "C", "Si", "Si", "Si", "C", "C", "C", "Si", "Si", "Si", "C", "C", "C", "Si", "Si", "Si", "C", "C", "C", "Si", "Si", "Si", "C", "C", "C", "Si", "Si", "Si", "C", "C", "C", "Si", "Si", "Si", "C", "C", "C", "Si", "Si", "Si", "Pt", "Pt", "Pt", "Pt", "Pt", "Zn", "Si", "Zn", "Pt", "Pt", "Pt", "Zn", "Pt", "Pt", "Pt"], "cartesian_positions_angstrom": [[-1.538, 0.895, -15.292], [-1.553, 3.658, -15.232], [-3.76, 2.193, -15.243], [0.689, 2.167, -15.212], [-0.003, 3.563, -13.298], [-1.995, 2.417, -12.714], [0.0, 0.53, -12.712], [1.988, 2.41, -12.709], [-1.571, 2.635, -10.414], [-0.009, 0.047, -10.414], [1.584, 2.654, -10.413], [0.0, 3.554, -9.847], [-3.075, 3.554, -9.738], [-1.536, 0.891, -9.71], [-0.0, 3.556, -7.914], [-3.075, 3.555, -7.865], [3.076, 3.556, -7.851], [1.528, 4.44, -7.247], [0.002, 1.79, -7.248], [-1.531, 4.437, -7.247], [0.001, 1.784, -5.356], [1.534, 4.441, -5.355], [-1.533, 4.438, -5.355], [1.538, 0.891, -4.72], [-1.538, 0.889, -4.722], [0.001, 3.554, -4.713], [1.538, 0.888, -2.832], [-1.538, 0.888, -2.832], [0.0, 3.552, -2.832], [-1.538, 2.664, -2.209], [0.0, 0.0, -2.209], [1.538, 2.664, -2.209], [-1.538, 2.664, -0.315], [0.0, 0.0, -0.315], [1.538, 2.664, -0.315], [1.538, 0.888, 0.315], [-1.538, 0.888, 0.315], [0.0, 3.552, 0.315], [1.538, 0.888, 2.203], [-1.538, 0.888, 2.203], [0.0, 3.552, 2.203], [0.0, 1.776, 2.826], [1.538, 4.44, 2.826], [-1.538, 4.44, 2.826], [0.002, 1.776, 4.718], [1.539, 4.439, 4.718], [-1.538, 4.439, 4.718], [1.539, 0.885, 5.354], [-1.535, 0.889, 5.354], [-0.001, 3.553, 5.355], [-3.076, 3.545, 7.234], [-0.004, 3.551, 7.237], [-1.535, 0.888, 7.237], [1.537, 2.659, 7.846], [-4.614, 2.663, 7.88], [-1.539, 2.663, 7.884], [1.539, 2.657, 9.716], [0.001, -0.002, 9.776], [-1.538, 2.661, 9.781], [0.013, 3.546, 10.383], [-1.549, 0.878, 10.384], [1.537, 0.891, 10.403], [0.308, 3.399, 12.234], [2.785, 3.386, 12.241], [1.53, 1.192, 12.267], [-1.263, 4.264, 13.68], [-0.279, 1.628, 13.681], [-3.095, 2.073, 13.822], [1.492, 2.061, 15.936], [-1.05, 2.952, 16.052], [-0.712, 0.337, 15.965], [-3.066, 1.727, 16.346], [0.568, 2.833, 18.433], [-1.758, 4.199, 18.397], [-1.698, 1.524, 18.372], [-4.046, 2.822, 18.209], [-2.414, 2.874, 20.655], [-0.088, 1.536, 20.693], [-0.092, 4.206, 20.662], [2.211, 2.875, 20.722]]}, "structure_relaxed_in_r2scan": {"lattice_angstrom": [[4.614, 2.664, 0.0], [-4.614, 2.664, 0.0], [0.663, -0.611, 38.3]], "species": ["Zn", "Pt", "Pt", "Pt", "Si", "Pt", "Pt", "Pt", "Si", "Si", "Si", "C", "C", "C", "Si", "Si", "Si", "C", "C", "C", "Si", "Si", "Si", "C", "C", "C", "Si", "Si", "Si", "C", "C", "C", "Si", "Si", "Si", "C", "C", "C", "Si", "Si", "Si", "C", "C", "C", "Si", "Si", "Si", "C", "C", "C", "Si", "Si", "Si", "C", "C", "C", "Si", "Si", "Si", "C", "C", "C", "Si", "Si", "Si", "Pt", "Pt", "Pt", "Pt", "Pt", "Zn", "Si", "Zn", "Pt", "Pt", "Pt", "Zn", "Pt", "Pt", "Pt"], "cartesian_positions_angstrom": [[-1.539, 0.894, -15.253], [-1.558, 3.659, -15.241], [-3.759, 2.191, -15.257], [0.686, 2.16, -15.214], [0.001, 3.56, -13.282], [-1.98, 2.418, -12.715], [-0.001, 0.521, -12.71], [1.983, 2.418, -12.702], [-1.568, 2.64, -10.413], [-0.01, 0.046, -10.412], [1.577, 2.658, -10.407], [-0.001, 3.557, -9.845], [-3.075, 3.556, -9.737], [-1.538, 0.894, -9.709], [-0.001, 3.555, -7.909], [-3.076, 3.555, -7.861], [3.076, 3.556, -7.851], [1.529, 4.44, -7.244], [0.002, 1.788, -7.244], [-1.532, 4.437, -7.244], [0.002, 1.783, -5.353], [1.532, 4.439, -5.353], [-1.533, 4.437, -5.353], [1.538, 0.889, -4.719], [-1.538, 0.89, -4.721], [0.0, 3.553, -4.712], [1.538, 0.888, -2.832], [-1.538, 0.888, -2.832], [0.0, 3.552, -2.832], [-1.538, 2.664, -2.209], [0.0, 0.0, -2.209], [1.538, 2.664, -2.209], [-1.538, 2.664, -0.315], [0.0, 0.0, -0.315], [1.538, 2.664, -0.315], [1.538, 0.888, 0.315], [-1.538, 0.888, 0.315], [0.0, 3.552, 0.315], [1.538, 0.888, 2.203], [-1.538, 0.888, 2.203], [0.0, 3.552, 2.203], [0.0, 1.776, 2.826], [1.538, 4.44, 2.826], [-1.538, 4.44, 2.826], [0.001, 1.772, 4.717], [1.539, 4.435, 4.716], [-1.538, 4.435, 4.717], [1.538, 0.88, 5.351], [-1.536, 0.884, 5.353], [-0.001, 3.548, 5.353], [-3.076, 3.537, 7.234], [-0.004, 3.544, 7.237], [-1.534, 0.881, 7.236], [1.538, 2.65, 7.84], [-4.613, 2.655, 7.875], [-1.539, 2.654, 7.878], [1.54, 2.647, 9.712], [-0.0, -0.013, 9.776], [-1.538, 2.648, 9.779], [0.014, 3.534, 10.375], [-1.55, 0.867, 10.382], [1.538, 0.878, 10.397], [0.299, 3.394, 12.225], [2.794, 3.369, 12.243], [1.526, 1.162, 12.261], [-1.284, 4.242, 13.684], [-0.26, 1.623, 13.681], [-3.102, 2.02, 13.837], [1.54, 2.177, 15.851], [-1.005, 3.05, 16.095], [-0.675, 0.425, 15.993], [-3.028, 1.826, 16.357], [0.537, 2.828, 18.439], [-1.797, 4.21, 18.413], [-1.727, 1.529, 18.382], [-4.073, 2.821, 18.239], [-2.417, 2.881, 20.692], [-0.105, 1.546, 20.703], [-0.1, 4.219, 20.679], [2.2, 2.874, 20.74]]}}], "notes_on_the_results": {"notes": ["in its cell the two crystals have mixed, so the interface isn't abrupt: the barrier there is that of the mixed layer found, and not of the contact's own crystal and face, and the interface energy includes the heat of that reaction, as far as this thin cell and short search let it go", "the search could add or remove atoms at the chemical potentials given, as if from a reservoir, and the interface energy includes what that gained; had the two crystals been their only source, with pure elements left over, the same cells would give 0.33 J/m², or less if those elements reacted in turn"]}, "run_times": ["structure search with the learned potential PET-MAD, 3 runs (80 to 222 atoms): 340 to 1,168 s each on 16 vCPUs (AMD EPYC, Intel Xeon).", "r²SCAN relaxation in our DFT code (80 atoms): 70 s on 16 vCPUs (AMD EPYC).", "r²SCAN single point in our DFT code (80 atoms): 372 s on 16 vCPUs (Intel Xeon)."]}